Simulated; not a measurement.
{"formula": "MnNi2AuN", "space_group": "P4/mmm", "property": "Bader charges", "method": {"name": "r²SCAN, with Bader's analysis of the density", "program": "our DFT code", "known_error": "In our tests on over 100 crystals, our DFT code's and VASP's mean charges of an element differed by 0.01 e in the median, and by about 0.3 e at most, in perchlorates, where our DFT code's match a calculation with all the electrons."}, "notes": ["A Bader charge is not an oxidation state: in a salt it's usually smaller, and in an alloy it also counts how the atoms share the space.", "Our own script averages the atoms' charges, and gives any maximum of the density on a bond between two like atoms of a non-metal or metalloid to those atoms.", "Electrons between the atoms, as in an electride, count as an atom's unless the density has a maximum there.", "The values leave out spin–orbit coupling.", "The remaining notes are on the crystal's structure and ground state.", "r²SCAN can give a metal moments that are too large, or that the real one lacks, and can choose the wrong order."], "values": {"mean_charges_e": {"Mn": 1.18, "Ni": 0.48, "Au": -0.78, "N": -1.37}, "mean_basin_volumes_Å3": {"Mn": 9.3, "Ni": 10.1, "Au": 19.9, "N": 8.5}}, "structure": {"cell": {"a": 3.844, "c": 3.924}, "sites": [["Mn", "1a", 0, 0, 0], ["Ni", "2e", 0, 0.5, 0.5], ["Au", "1c", 0.5, 0.5, 0], ["N", "1b", 0, 0, 0.5]], "relaxed_in": "r²SCAN", "starting_structure": "a calculated one from the Open Quantum Materials Database"}, "ground_state": {"method": "r²SCAN", "program": "our DFT code", "energy_above_hull_meV_per_atom": 0, "magnetic_order": "antiferromagnetic"}, "run_times": {"this_property": ["Our DFT code, r²SCAN single point with Bader charges (10 atoms, 800 k-points, spin-polarised): 33 s on 16 vCPUs (AMD EPYC)."]}}